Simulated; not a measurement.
{"formula": "Sc3PdAg2", "space_group": "P4/mmm", "property": "relaxed structure and formation energy", "method": {"name": "r²SCAN", "program": "dft", "known_error": "On alloys and other crystals with few anions or none in our tests, it missed measured formation enthalpies by 0.05 eV per atom and volumes by 1.5% on average. Its competing phases and elements may have used any of our builds. Put on one zero, their energies agreed within 0.13 meV per atom in nine of ten, but about one magnetic run in fifty ended in another state."}, "notes": ["A learned potential took the relaxation's first steps, and DFT finished it. No distortion of lower symmetry was looked for, except any that an order of spins or orbitals brings, so the crystal may be unstable against one.", "The hull is built from a list of measured and predicted phases of these elements, in the same method. Most of those were relaxed by a learned potential and then loosely by DFT, which in a few left the potential's cell as it was.", "In our tests the cohesive energies of 22 transition metals missed by 0.4 eV per atom on average, and a compound carries its elements' errors in proportion.", "The states at the Fermi level are averaged over about 0.1 eV.", "A label such as Sc1 counts that element's sites, in the structure's order.", "The formation energy is relative to hcp Sc (ferromagnetic in r²SCAN, unlike the real metal; the moments lower that metal by about 40 meV per Sc atom), fcc Pd (ferromagnetic in r²SCAN, unlike the real metal; the moments lower that metal by about 10 meV per Pd atom) and fcc Ag.", "Our list of phases has no other structure of this formula, so none was compared."], "structure": {"cell": {"a": 3.368, "c": 10.162}, "sites": [["Sc", "1a", 0, 0, 0], ["Sc", "2g", 0, 0, 0.3432], ["Pd", "1d", 0.5, 0.5, 0.5], ["Ag", "2h", 0.5, 0.5, 0.1714]], "relaxed_in": "r²SCAN", "before_relaxation": {"source": "a calculated one from the Alexandria database", "space_group": "P4/mmm", "cell": {"a": 3.394, "c": 10.181}, "sites": [["Sc", "1a", 0, 0, 0], ["Sc", "2g", 0, 0, 0.3426], ["Pd", "1d", 0.5, 0.5, 0.5], ["Ag", "2h", 0.5, 0.5, 0.1707]]}}, "values": {"formation_energy_eV_per_atom": -0.478, "energy_above_hull_meV_per_atom": 3, "cohesive_energy_eV_per_atom": 4.13, "band_gap_eV": 0.0, "states_at_fermi_level_per_eV_per_atom": 0.69, "unenhanced_sommerfeld_coefficient_mJ_per_K2_per_mol_of_atoms": 1.62, "density_g_per_cm3": 6.58, "volume_Å3_per_atom": 19.22, "magnetic_order": "none", "dimensions_of_bonding": 3, "is_polar": false, "nearest_neighbours_Å": {"Sc–Pd": 2.87, "Sc–Ag": 2.95}, "neighbours": {"Sc1": "8 Ag at 2.95 Å and 6 Sc (4 at 3.37 and 2 at 3.49 Å)", "Sc2": "4 Pd at 2.87 Å, 4 Ag at 2.95 Å and 6 Sc (1 at 3.19, 4 at 3.37 and 1 at 3.49 Å)", "Pd": "8 Sc at 2.87 Å, 2 Ag at 3.34 Å and 4 Pd at 3.37 Å", "Ag": "8 Sc at 2.95 Å, 1 Pd at 3.34 Å and 4 Ag at 3.37 Å"}, "lowest_mixture_of_other_formulas": [{"formula": "ScAg", "space_group": "Pm-3m", "share_of_atoms": 0.5, "formation_energy_eV_per_atom": -0.266, "structure_is_from": "the Materials Project"}, {"formula": "Sc3Pd2Ag", "space_group": "P4/mmm", "share_of_atoms": 0.5, "formation_energy_eV_per_atom": -0.695, "structure_is_by_analogy": true}], "energy_above_that_mixture_meV_per_atom": 3}, "notes_on_the_results": {"notes": ["The relaxed crystal is itself among the listed phases, one from Alexandria.", "No lower state came from starting with parallel or opposed spins."]}, "run_times": {"relaxation_and_ground_state": ["The learned potential PET-MAD, first guess at the structure, which DFT may not use (6 atoms): 12 s on 4 vCPUs (AMD EPYC).", "r²SCAN single point, 12 runs: from 7 s (6 atoms, 288 k-points, light settings) to 21 s (12 atoms, 144 k-points, spin-polarised, light settings) on 4 vCPUs (AMD EPYC), summing to 2.6 min.", "r²SCAN relaxation (6 atoms, 324 k-points, 4 steps): 11 s on 4 vCPUs (AMD EPYC).", "r²SCAN relaxation (6 atoms, 726 k-points, 4 steps): 10 s on 16 vCPUs (AMD EPYC).", "r²SCAN single point with band energies (6 atoms, 384 k-points, bands at 196 k-points): 14 s on 4 vCPUs (AMD EPYC).", "Together these used 15 vCPU-minutes."]}}